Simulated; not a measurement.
{"formula": "K5Np3O12", "space_group": "P-62m", "property": "Bader charges", "method": {"name": "r²SCAN+U (U = 1 eV on Np), with Bader's analysis of the density", "program": "our DFT code", "known_error": "In our tests on over 100 crystals, our DFT code's and VASP's mean charges of an element differed by 0.01 e in the median, and by about 0.3 e at most, in perchlorates, where our DFT code's match a calculation with all the electrons."}, "notes": ["Sites are numbered by element in the order of the structure's list, and are given only where an element's atoms differ by 0.05 e or more.", "A Bader charge is not an oxidation state: in a salt it's usually smaller, and in an alloy it also counts how the atoms share the space.", "Our own script averages the atoms' charges, and gives any maximum of the density on a bond between two like atoms of a non-metal or metalloid to those atoms.", "Electrons between the atoms, as in an electride, count as an atom's unless the density has a maximum there.", "The values leave out spin–orbit coupling.", "The remaining notes are on the crystal's structure and ground state.", "The ground state's moments on neptunium are the spins alone, without the orbital moments that spin–orbit coupling brings. The real moments on neptunium, and their order, may be quite different, or they may vanish.", "r²SCAN+U can choose the wrong magnetic order, or give one to a crystal that really has none."], "caution": "The crystal's structure or ground state is in some doubt; see the notes after the results.", "values": {"mean_charges_e": {"K": 0.86, "Np": 2.82, "O": -1.07}, "charges_of_unlike_sites_e": {"O1": -1.12, "O2": -1.11, "O3": -1.02}, "mean_basin_volumes_Å3": {"K": 18.8, "Np": 14.8, "O": 16.2}}, "structure": {"cell": {"a": 10.66, "c": 3.491}, "sites": [["K", "2c", "1/3", "2/3", 0], ["K", "3f", 0.2855, 0, 0], ["Np", "3g", 0.6605, 0, 0.5], ["O", "3f", 0.5392, 0, 0], ["O", "3f", 0.7809, 0, 0], ["O", "6k", 0.2019, 0.7661, 0.5]], "relaxed_in": "r²SCAN+U (U = 1 eV on Np)", "starting_structure": "a calculated one from the Alexandria database"}, "ground_state": {"method": "r²SCAN+U", "program": "our DFT code", "energy_above_hull_meV_per_atom": 52, "magnetic_order": "antiferromagnetic", "kind_of_order_is_decided_in_this_method": false}, "notes_on_the_results": {"notes": ["The basins leave out 3% of the cell, where the density is under 0.001 electrons per bohr³.", "The remaining notes are on the crystal's structure and ground state.", "The magnetic order is undecided, since the lowest states are too close to rank with confidence.", "The crystal comes out as a metal with its U, which suits insulators: a U favours moments, and an order of charges or orbitals that would open a gap can be missed."]}, "run_times": {"this_property": ["Our DFT code, r²SCAN+U single point with Bader charges (40 atoms, 175 k-points, spin-polarised): 4.3 min on 16 vCPUs (Intel Xeon)."]}}